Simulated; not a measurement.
{"formula": "AgCoTeO6", "space_group": "Cc", "property": "effective masses", "method": {"name": "r²SCAN+U without spin–orbit coupling or phonons, as the bare bands' conductivity masses, averaged over each edge's carriers at 300 K", "program": "The DFT code and BoltzTraP2 26.3.1", "known_error": "We have no test on magnets, whose masses depend strongly on the functional and the U."}, "notes": ["A carrier's mass is the harmonic mean over directions.", "The distance to the next band is the least at one k-point, among the states within 0.1 eV of the edge.", "Spin–orbit coupling on its heavy atoms can change the masses markedly.", "The moments are held in their order, which a real crystal may have lost at 300 K. Another order, even of nearly the same energy, can halve or double a heavy mass.", "These masses can depend strongly on the U, and with the same U two codes differed by a quarter in one of our tests. Real carriers in such a crystal may hop as small polarons, which are left out.", "Coordinates of k are in the reciprocal axes of the conventional cell.", "The remaining notes are on the crystal's structure and ground state.", "r²SCAN+U can choose the wrong magnetic order, or give one to a crystal that really has none.", "With a U, an order of the d orbitals can distort a crystal far more than it really does."], "caution": "Some of these results are doubtful; see the notes after them.", "structure": {"cell": {"a": 4.976, "b": 8.765, "c": 9.585, "beta": 93.01}, "sites": [["Ag", "4a", 0, 0.0004, 0], ["Co", "4a", 0.0009, 0.3586, 0.2502], ["Te", "4a", 0.0005, 0.3043, 0.7495], ["O", "4a", 0.1445, 0.4757, 0.8567], ["O", "4a", 0.1844, 0.2194, 0.3566], ["O", "4a", 0.199, 0.1578, 0.8647], ["O", "4a", 0.3015, 0.3449, 0.1366], ["O", "4a", 0.3134, 0.2771, 0.641], ["O", "4a", 0.3555, 0.025, 0.142]], "relaxed_in": "r²SCAN+U (U = 2.3 eV on Co)", "starting_structure": "a calculated one from the Alexandria database"}, "values": {"electron_mass_mₑ": 2.5, "electron_masses_by_direction_mₑ": {"at 27° from a": 1.9, "along b": 2.7, "at 2° from [101]": 3.2}, "electron_density_of_states_mass_mₑ": 3.6, "effective_density_of_conduction_states_at_300_K_per_cm3": 1.7e+20, "conduction_bottom_at": "zone-boundary point k = (0, 1, 0.5)", "distance_to_the_next_conduction_band_of_its_spin_eV": 0.68, "hole_mass_mₑ": 1.9, "hole_masses_by_direction_mₑ": {"at 14° from the normal to the ab plane": 1.1, "at 14° from a": 2.7, "along b": 4.2}, "hole_density_of_states_mass_mₑ": 4.4, "effective_density_of_valence_states_at_300_K_per_cm3": 2.3e+20, "valence_top_at": "near k = (0.34, 0.95, −0.49)", "distance_to_the_next_valence_band_of_its_spin_eV": 0.37}, "ground_state": {"method": "r²SCAN+U", "program": "dft", "energy_above_hull_meV_per_atom": 58, "magnetic_order": "antiferromagnetic"}, "notes_on_the_results": {"notes": ["The gap of these bands, 0.43 eV, is well under HSE06's, 1.68, but HSE06 can overstate the gaps of such compounds, so either may be the nearer.", "The real crystal may be a metal, without these band edges.", "The remaining notes are on the crystal's structure and ground state.", "The crystal's structure is within 0.1 Å of space group C2/c.", "The crystal's relaxation began in space group P-31c with 18 atoms in the primitive cell, and didn't keep that symmetry.", "Against the structure on which the magnetic orders were first compared, the lowest one's relaxation strains the crystal by up to 2.9% and shifts atoms by up to 0.34 Å.", "The crystal has moments on Ag, which has no U, and in our tests on such compounds the gap in r²SCAN+U was typically a third of HSE06's."]}, "run_times": {"this_property": ["r²SCAN+U single point with band energies, 6 runs (18 atoms, 180 k-points, spin-polarised): from 50 s (bands at 1 k-point) to 1.7 min (bands at 320 k-points) on 16 vCPUs (AMD EPYC), summing to 8.4 min.", "BoltzTraP2, band interpolation and Boltzmann transport (18 atoms, 8 bands, 667 irreducible k-points): 17 s on 4 vCPUs (AMD EPYC).", "Together these used 2.2 vCPU-hours."]}}